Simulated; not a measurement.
{"material": "amorphous La₀.₅Ta₀.₅O₁.₂₂N₀.₅₂ on 4H-SiC", "family": "amorphous insulators on GaN and silicon carbide", "design": {"channel": "4H-SiC", "host": "Ta", "guest": "La", "share": 0.5, "nitrogen": 0.3}, "what": "one periodic stack of amorphous La₀.₅Ta₀.₅O₁.₂₂N₀.₅₂ and 4H-SiC(0001), with two interfaces", "formula": "La16Ta16C120H24N20O46Si120", "method": "Quenched from the melt with the learned potential PET-MAD, and partly relaxed in r²SCAN with the channel's inner planes held. The barriers use this stack's line-up, HSE06 edges for the channel, and dielectric-dependent PBE0 edges for the vibrating glass. The channel is two mirrored halves, whose backs are capped with hydrogen and face each other across a gap.", "check_against_measurements": {"summary": "Barriers for holes were compared with 18 photoemission values from three groups, mostly of simple oxides on GaN. A change of insulator within one group's values was 0.63 eV off, against 1.03 eV for predicting no change, but among the metal oxides alone it was hardly better than predicting no change. Barriers for electrons failed the same check (1.6 eV off, no better than no change), and oxynitrides, the interface's own dipole and the other properties are unchecked.", "properties": {"barrier for holes": {"bar": "missed, with an error in a change of 0.63 eV, where 0.5 was allowed and predicting no change gives 1.03", "least_change_taken_as_resolved": "0.65 eV"}}, "failed": {"barrier for electrons": "an error in a change of 1.63 eV, against a bar of 0.50 and 1.60 for predicting no change"}}, "known_limit": "Against 12 measured cases on GaN and SiC, ten of this method's conduction edges were within about 0.8 eV, as often high as low. MgO's was about 3 eV too low, and that of an oxide of Al and Ti 1.5 eV too high. So a change in the barrier for electrons between insulators was no better than predicting none.", "caveats": ["By our own rule, a cell is partly crystallised if its cations' strongest Bragg peak is over half a perfect crystal's. Glassy ones have 0.15 to 0.4 of it, and some lie between.", "The hybrid's gaps of these glasses can miss those of real films by about 2 eV either way. Silica's is 9.9 eV against a measured 8.9 (Afanas'ev and Stesmans, 2000), and MgO's barriers on GaN are 2.3 eV for holes and 0.1 for electrons, against a measured 1.2 and 2.8 (Supardan and colleagues, 2019)."], "quench_ps": 13.8, "partly_crystallised": false, "strongest_bragg_peak_of_the_cations": 0.252, "barriers_ev": {"electrons": 0.452, "holes": 0.656}, "r2scan_gap_at_one_k_point_ev": 1.693, "largest_force_left_ev_angstrom": 0.341, "structure_from_learned_potential": {"lattice_angstrom": [[9.228, 5.328, 0.0], [-9.228, 5.328, 0.0], [0.0, 0.0, 44.873]], "sites_fractional": [["Si", 0.9973, 0.4983, 0.6129], ["Si", 0.1686, 0.8366, 0.6116], ["Si", 0.0002, 0.998, 0.61], ["Si", 0.1641, 0.3293, 0.6144], ["Si", 0.3348, 0.6665, 0.6028], ["Si", 0.3363, 0.1672, 0.6117], ["Si", 0.5065, 0.5027, 0.6115], ["Si", 0.6688, 0.8334, 0.6128], ["Si", 0.4986, 0.0014, 0.6106], ["Si", 0.668, 0.3342, 0.6098], ["Si", 0.8351, 0.6677, 0.6105], ["Si", 0.8323, 0.1665, 0.6096], ["C", 0.1659, 0.6662, 0.5981], ["C", 0.3332, 0.0001, 0.5965], ["C", 0.1684, 0.1678, 0.5979], ["C", 0.333, 0.4972, 0.5984], ["C", 0.5019, 0.8347, 0.5972], ["C", 0.5012, 0.334, 0.5968], ["C", 0.6689, 0.6692, 0.5968], ["C", 0.8333, 0.9997, 0.5969], ["C", 0.6658, 0.1661, 0.5961], ["C", 0.8349, 0.5003, 0.5967], ["C", 0.0022, 0.833, 0.5963], ["C", 0.002, 0.3346, 0.5981], ["Si", 0.1655, 0.6666, 0.5543], ["Si", 0.333, 0.0005, 0.5547], ["Si", 0.1668, 0.167, 0.5553], ["Si", 0.3328, 0.4983, 0.5546], ["Si", 0.5011, 0.8343, 0.5541], ["Si", 0.5004, 0.3334, 0.5548], ["Si", 0.6676, 0.6673, 0.5549], ["Si", 0.8333, 0.9996, 0.5548], ["Si", 0.6663, 0.1669, 0.5543], ["Si", 0.8334, 0.4998, 0.5547], ["Si", 0.0005, 0.8336, 0.5545], ["Si", 0.0004, 0.3334, 0.5553], ["C", 0.1667, 0.5, 0.5407], ["C", 0.3333, 0.8333, 0.5407], ["C", 0.1667, 1.0, 0.5407], ["C", 0.3333, 0.3333, 0.5407], ["C", 0.5, 0.6667, 0.5407], ["C", 0.5, 0.1667, 0.5407], ["C", 0.6667, 0.5, 0.5407], ["C", 0.8333, 0.8333, 0.5407], ["C", 0.6667, 1.0, 0.5407], ["C", 0.8333, 0.3333, 0.5407], ["C", 0.0, 0.6667, 0.5407], ["C", 0.0, 0.1667, 0.5407], ["Si", 0.1667, 0.5, 0.4985], ["Si", 0.3333, 0.8333, 0.4985], ["Si", 0.1667, 1.0, 0.4985], ["Si", 0.3333, 0.3333, 0.4985], ["Si", 0.5, 0.6667, 0.4985], ["Si", 0.5, 0.1667, 0.4985], ["Si", 0.6667, 0.5, 0.4985], ["Si", 0.8333, 0.8333, 0.4985], ["Si", 0.6667, 1.0, 0.4985], ["Si", 0.8333, 0.3333, 0.4985], ["Si", 0.0, 0.6667, 0.4985], ["Si", 0.0, 0.1667, 0.4985], ["C", 0.1667, 0.6667, 0.4844], ["C", 0.3333, 0.0, 0.4844], ["C", 0.1667, 0.1667, 0.4844], ["C", 0.3333, 0.5, 0.4844], ["C", 0.5, 0.8333, 0.4844], ["C", 0.5, 0.3333, 0.4844], ["C", 0.6667, 0.6667, 0.4844], ["C", 0.8333, 0.0, 0.4844], ["C", 0.6667, 0.1667, 0.4844], ["C", 0.8333, 0.5, 0.4844], ["C", 0.0, 0.8333, 0.4844], ["C", 0.0, 0.3333, 0.4844], ["Si", 0.1667, 0.6667, 0.4424], ["Si", 0.3333, 0.0, 0.4424], ["Si", 0.1667, 0.1667, 0.4424], ["Si", 0.3333, 0.5, 0.4424], ["Si", 0.5, 0.8333, 0.4424], ["Si", 0.5, 0.3333, 0.4424], ["Si", 0.6667, 0.6667, 0.4424], ["Si", 0.8333, 0.0, 0.4424], ["Si", 0.6667, 0.1667, 0.4424], ["Si", 0.8333, 0.5, 0.4424], ["Si", 0.0, 0.8333, 0.4424], ["Si", 0.0, 0.3333, 0.4424], ["C", 1.0, 0.5, 0.4285], ["C", 0.1667, 0.8333, 0.4285], ["C", 0.0, 0.0, 0.4285], ["C", 0.1667, 0.3333, 0.4285], ["C", 0.3333, 0.6667, 0.4285], ["C", 0.3333, 0.1667, 0.4285], ["C", 0.5, 0.5, 0.4285], ["C", 0.6667, 0.8333, 0.4285], ["C", 0.5, 1.0, 0.4285], ["C", 0.6667, 0.3333, 0.4285], ["C", 0.8333, 0.6667, 0.4285], ["C", 0.8333, 0.1667, 0.4285], ["Si", 1.0, 0.5, 0.3863], ["Si", 0.1667, 0.8333, 0.3863], ["Si", 0.0, 0.0, 0.3863], ["Si", 0.1667, 0.3333, 0.3863], ["Si", 0.3333, 0.6667, 0.3863], ["Si", 0.3333, 0.1667, 0.3863], ["Si", 0.5, 0.5, 0.3863], ["Si", 0.6667, 0.8333, 0.3863], ["Si", 0.5, 1.0, 0.3863], ["Si", 0.6667, 0.3333, 0.3863], ["Si", 0.8333, 0.6667, 0.3863], ["Si", 0.8333, 0.1667, 0.3863], ["C", 0.1667, 0.6667, 0.3722], ["C", 0.3333, 0.0, 0.3722], ["C", 0.1667, 0.1667, 0.3722], ["C", 0.3333, 0.5, 0.3722], ["C", 0.5, 0.8333, 0.3722], ["C", 0.5, 0.3333, 0.3722], ["C", 0.6667, 0.6667, 0.3722], ["C", 0.8333, 0.0, 0.3722], ["C", 0.6667, 0.1667, 0.3722], ["C", 0.8333, 0.5, 0.3722], ["C", 0.0, 0.8333, 0.3722], ["C", 0.0, 0.3333, 0.3722], ["H", 0.1667, 0.6667, 0.3484], ["H", 0.3333, 0.0, 0.3484], ["H", 0.1667, 0.1667, 0.3484], ["H", 0.3333, 0.5, 0.3484], ["H", 0.5, 0.8333, 0.3484], ["H", 0.5, 0.3333, 0.3484], ["H", 0.6667, 0.6667, 0.3484], ["H", 0.8333, 0.0, 0.3484], ["H", 0.6667, 0.1667, 0.3484], ["H", 0.8333, 0.5, 0.3484], ["H", 0.0, 0.8333, 0.3484], ["H", 0.0, 0.3333, 0.3484], ["Si", 0.9981, 0.5037, 0.9989], ["Si", 0.1723, 0.8372, 0.9994], ["Si", 0.9987, 0.9952, 0.999], ["Si", 0.1657, 0.3389, 0.997], ["Si", 0.3315, 0.6663, 0.9978], ["Si", 0.3326, 0.1702, 0.001], ["Si", 0.4979, 0.5045, 0.0015], ["Si", 0.6687, 0.8357, 0.0026], ["Si", 0.5012, 0.003, 0.0001], ["Si", 0.6633, 0.3394, 0.9997], ["Si", 0.8301, 0.6664, 0.9993], ["Si", 0.8343, 0.1685, 0.9994], ["C", 0.1673, 0.6685, 0.0136], ["C", 0.336, 0.0042, 0.0146], ["C", 0.1639, 0.1683, 0.0126], ["C", 0.331, 0.5018, 0.014], ["C", 0.4986, 0.8346, 0.0135], ["C", 0.4979, 0.3365, 0.0146], ["C", 0.6673, 0.6686, 0.0151], ["C", 0.8358, 0.0029, 0.0142], ["C", 0.667, 0.1709, 0.013], ["C", 0.8314, 0.5016, 0.0139], ["C", 0.0005, 0.8312, 0.0134], ["C", 0.9991, 0.3362, 0.0133], ["Si", 0.1668, 0.6667, 0.0556], ["Si", 0.3338, 0.0005, 0.0563], ["Si", 0.1659, 0.1673, 0.0553], ["Si", 0.332, 0.5, 0.0557], ["Si", 0.4996, 0.8332, 0.0559], ["Si", 0.4996, 0.3337, 0.0564], ["Si", 0.6671, 0.6673, 0.0567], ["Si", 0.8339, 0.0005, 0.0561], ["Si", 0.6669, 0.1678, 0.0557], ["Si", 0.8334, 0.5003, 0.0559], ["Si", 0.0002, 0.8326, 0.0557], ["Si", 0.0002, 0.3341, 0.0554], ["C", 0.1667, 0.5, 0.07], ["C", 0.3333, 0.8333, 0.07], ["C", 0.1667, 1.0, 0.07], ["C", 0.3333, 0.3333, 0.07], ["C", 0.5, 0.6667, 0.07], ["C", 0.5, 0.1667, 0.07], ["C", 0.6667, 0.5, 0.07], ["C", 0.8333, 0.8333, 0.07], ["C", 0.6667, 1.0, 0.07], ["C", 0.8333, 0.3333, 0.07], ["C", 0.0, 0.6667, 0.07], ["C", 0.0, 0.1667, 0.07], ["Si", 0.1667, 0.5, 0.1122], ["Si", 0.3333, 0.8333, 0.1122], ["Si", 0.1667, 1.0, 0.1122], ["Si", 0.3333, 0.3333, 0.1122], ["Si", 0.5, 0.6667, 0.1122], ["Si", 0.5, 0.1667, 0.1122], ["Si", 0.6667, 0.5, 0.1122], ["Si", 0.8333, 0.8333, 0.1122], ["Si", 0.6667, 1.0, 0.1122], ["Si", 0.8333, 0.3333, 0.1122], ["Si", 0.0, 0.6667, 0.1122], ["Si", 0.0, 0.1667, 0.1122], ["C", 0.1667, 0.6667, 0.1263], ["C", 0.3333, 0.0, 0.1263], ["C", 0.1667, 0.1667, 0.1263], ["C", 0.3333, 0.5, 0.1263], ["C", 0.5, 0.8333, 0.1263], ["C", 0.5, 0.3333, 0.1263], ["C", 0.6667, 0.6667, 0.1263], ["C", 0.8333, 0.0, 0.1263], ["C", 0.6667, 0.1667, 0.1263], ["C", 0.8333, 0.5, 0.1263], ["C", 0.0, 0.8333, 0.1263], ["C", 0.0, 0.3333, 0.1263], ["Si", 0.1667, 0.6667, 0.1683], ["Si", 0.3333, 0.0, 0.1683], ["Si", 0.1667, 0.1667, 0.1683], ["Si", 0.3333, 0.5, 0.1683], ["Si", 0.5, 0.8333, 0.1683], ["Si", 0.5, 0.3333, 0.1683], ["Si", 0.6667, 0.6667, 0.1683], ["Si", 0.8333, 0.0, 0.1683], ["Si", 0.6667, 0.1667, 0.1683], ["Si", 0.8333, 0.5, 0.1683], ["Si", 0.0, 0.8333, 0.1683], ["Si", 0.0, 0.3333, 0.1683], ["C", 1.0, 0.5, 0.1822], ["C", 0.1667, 0.8333, 0.1822], ["C", 0.0, 0.0, 0.1822], ["C", 0.1667, 0.3333, 0.1822], ["C", 0.3333, 0.6667, 0.1822], ["C", 0.3333, 0.1667, 0.1822], ["C", 0.5, 0.5, 0.1822], ["C", 0.6667, 0.8333, 0.1822], ["C", 0.5, 1.0, 0.1822], ["C", 0.6667, 0.3333, 0.1822], ["C", 0.8333, 0.6667, 0.1822], ["C", 0.8333, 0.1667, 0.1822], ["Si", 1.0, 0.5, 0.2244], ["Si", 0.1667, 0.8333, 0.2244], ["Si", 0.0, 0.0, 0.2244], ["Si", 0.1667, 0.3333, 0.2244], ["Si", 0.3333, 0.6667, 0.2244], ["Si", 0.3333, 0.1667, 0.2244], ["Si", 0.5, 0.5, 0.2244], ["Si", 0.6667, 0.8333, 0.2244], ["Si", 0.5, 1.0, 0.2244], ["Si", 0.6667, 0.3333, 0.2244], ["Si", 0.8333, 0.6667, 0.2244], ["Si", 0.8333, 0.1667, 0.2244], ["C", 0.1667, 0.6667, 0.2385], ["C", 0.3333, 0.0, 0.2385], ["C", 0.1667, 0.1667, 0.2385], ["C", 0.3333, 0.5, 0.2385], ["C", 0.5, 0.8333, 0.2385], ["C", 0.5, 0.3333, 0.2385], ["C", 0.6667, 0.6667, 0.2385], ["C", 0.8333, 0.0, 0.2385], ["C", 0.6667, 0.1667, 0.2385], ["C", 0.8333, 0.5, 0.2385], ["C", 0.0, 0.8333, 0.2385], ["C", 0.0, 0.3333, 0.2385], ["H", 0.1667, 0.6667, 0.2623], ["H", 0.3333, 0.0, 0.2623], ["H", 0.1667, 0.1667, 0.2623], ["H", 0.3333, 0.5, 0.2623], ["H", 0.5, 0.8333, 0.2623], ["H", 0.5, 0.3333, 0.2623], ["H", 0.6667, 0.6667, 0.2623], ["H", 0.8333, 0.0, 0.2623], ["H", 0.6667, 0.1667, 0.2623], ["H", 0.8333, 0.5, 0.2623], ["H", 0.0, 0.8333, 0.2623], ["H", 0.0, 0.3333, 0.2623], ["Ta", 0.8114, 0.5082, 0.6777], ["O", 0.7346, 0.2072, 0.8484], ["O", 0.7808, 0.5127, 0.9084], ["O", 0.5131, 0.1591, 0.697], ["O", 0.51, 0.5191, 0.9657], ["La", 0.8296, 0.6748, 0.7451], ["O", 0.799, 0.1017, 0.7738], ["N", 0.3621, 0.2509, 0.7376], ["La", 0.7636, 0.5831, 0.8524], ["Ta", 0.9926, 0.8289, 0.6752], ["N", 0.8483, 0.669, 0.6485], ["Ta", 0.099, 0.8977, 0.7946], ["La", 0.9621, 0.1259, 0.6846], ["N", 0.2018, 0.1309, 0.7886], ["O", 0.661, 0.8357, 0.6484], ["O", 0.5018, 0.0029, 0.963], ["O", 0.6528, 0.7344, 0.7487], ["O", 0.7081, 0.0515, 0.7004], ["Ta", 0.5925, 0.0425, 0.8799], ["O", 0.4213, 0.4589, 0.7892], ["La", 0.3975, 0.3619, 0.6854], ["Ta", 0.4245, 0.5384, 0.8278], ["O", 0.8113, 0.6562, 0.963], ["O", 0.4737, 0.3685, 0.9121], ["Ta", 0.1522, 0.5202, 0.9382], ["La", 0.6939, 0.2146, 0.745], ["O", 0.0269, 0.5405, 0.8424], ["Ta", 0.3443, 0.0246, 0.9408], ["O", 0.6802, 0.3354, 0.6469], ["O", 0.2197, 0.9873, 0.908], ["O", 0.473, 0.8426, 0.8849], ["O", 0.8332, 0.4502, 0.7616], ["Ta", 0.6259, 0.5133, 0.9331], ["O", 0.162, 0.6586, 0.9063], ["O", 0.4469, 0.0337, 0.8455], ["La", 0.6535, 0.8486, 0.7902], ["O", 0.1496, 0.9487, 0.8392], ["Ta", 0.578, 0.2055, 0.8256], ["La", 0.0414, 0.5389, 0.79], ["La", 0.1683, 0.5864, 0.6923], ["O", 0.3396, 0.1694, 0.9639], ["N", 0.9145, 0.009, 0.8191], ["La", 0.342, 0.2165, 0.8759], ["N", 0.1768, 0.848, 0.65], ["O", 0.667, 0.5063, 0.7019], ["O", 0.1599, 0.3206, 0.6511], ["Ta", 0.3269, 0.9893, 0.6769], ["N", 0.9987, 0.5152, 0.9605], ["O", 0.6406, 0.6753, 0.9147], ["O", 0.7544, 0.0667, 0.9019], ["O", 0.9022, 0.7994, 0.8782], ["Ta", 0.9914, 0.142, 0.7812], ["O", 0.8163, 0.3384, 0.6955], ["N", 0.1717, 0.0233, 0.6957], ["N", 0.0528, 0.1809, 0.7374], ["La", 0.0034, 0.7439, 0.9261], ["O", 0.2983, 0.4103, 0.8577], ["N", 0.176, 0.9031, 0.7531], ["N", 0.3323, 0.6645, 0.9597], ["O", 0.925, 0.7143, 0.8006], ["N", 0.16, 0.3534, 0.9593], ["La", 0.5504, 0.808, 0.935], ["Ta", 0.66, 0.1555, 0.6723], ["N", 0.5354, 0.2039, 0.7843], ["O", 0.9954, 0.5048, 0.6492], ["O", 0.3471, 0.1655, 0.648], ["La", 0.7816, 0.2985, 0.9286], ["O", 0.8306, 0.1595, 0.9632], ["O", 0.9884, 0.9759, 0.9632], ["O", 0.655, 0.3547, 0.9633], ["La", 0.0143, 0.1478, 0.9299], ["La", 0.2422, 0.7599, 0.8555], ["O", 0.8205, 0.1667, 0.6463], ["O", 0.2107, 0.7986, 0.7999], ["O", 0.1981, 0.6274, 0.7469], ["N", 0.3342, 0.8489, 0.7054], ["O", 0.3517, 0.6625, 0.8219], ["Ta", 0.3093, 0.8304, 0.7483], ["O", 0.0604, 0.323, 0.8008], ["N", 0.1982, 0.8615, 0.9617], ["N", 0.6205, 0.6681, 0.8339], ["Ta", 0.9922, 0.9691, 0.8541], ["O", 0.8678, 0.8692, 0.6998], ["N", 0.0772, 0.1365, 0.8775], ["Ta", 0.3954, 0.2735, 0.7787], ["O", 0.3682, 0.5678, 0.6954], ["O", 0.5117, 0.5036, 0.6469], ["La", 0.0276, 0.3192, 0.8555], ["N", 0.9684, 0.6637, 0.6998], ["O", 0.992, 0.9833, 0.6464], ["La", 0.595, 0.7765, 0.6975], ["O", 0.9655, 0.9344, 0.7651], ["N", 0.499, 0.0112, 0.6487], ["O", 0.021, 0.3613, 0.9079], ["N", 0.5394, 0.3468, 0.8394], ["Ta", 0.1641, 0.0786, 0.7375], ["N", 0.5201, 0.1175, 0.9075], ["O", 0.4989, 0.9159, 0.7633]]}, "structure_after_r2scan": {"lattice_angstrom": [[9.228, 5.328, 0.0], [-9.228, 5.328, 0.0], [0.0, 0.0, 44.873]], "sites_fractional": [["Si", 0.995, 0.4964, 0.6126], ["Si", 0.1671, 0.8352, 0.6118], ["Si", 0.9982, 0.9964, 0.61], ["Si", 0.1622, 0.3277, 0.6142], ["Si", 0.3336, 0.6654, 0.6033], ["Si", 0.3344, 0.166, 0.6116], ["Si", 0.5053, 0.5015, 0.6112], ["Si", 0.667, 0.8319, 0.6129], ["Si", 0.4964, 0.0001, 0.6105], ["Si", 0.6663, 0.3331, 0.6096], ["Si", 0.8334, 0.6662, 0.6106], ["Si", 0.8307, 0.1653, 0.6095], ["C", 0.1646, 0.6649, 0.598], ["C", 0.3315, 0.9991, 0.5963], ["C", 0.1665, 0.1661, 0.5978], ["C", 0.3316, 0.4962, 0.5983], ["C", 0.5004, 0.8335, 0.597], ["C", 0.4996, 0.3327, 0.5966], ["C", 0.6678, 0.6683, 0.5967], ["C", 0.8319, 0.9988, 0.5969], ["C", 0.6646, 0.1653, 0.596], ["C", 0.8331, 0.4991, 0.5964], ["C", 0.0007, 0.8317, 0.5963], ["C", 0.0001, 0.3331, 0.5978], ["Si", 0.1655, 0.6663, 0.5544], ["Si", 0.3326, 0.0003, 0.5548], ["Si", 0.1664, 0.1666, 0.5554], ["Si", 0.3327, 0.4983, 0.5546], ["Si", 0.5008, 0.834, 0.5542], ["Si", 0.5002, 0.3331, 0.5548], ["Si", 0.6676, 0.6673, 0.555], ["Si", 0.8331, 0.9993, 0.5549], ["Si", 0.666, 0.1667, 0.5544], ["Si", 0.833, 0.4994, 0.5547], ["Si", 0.0004, 0.8334, 0.5547], ["Si", 0.0, 0.333, 0.5554], ["C", 0.1667, 0.5, 0.5407], ["C", 0.3333, 0.8333, 0.5407], ["C", 0.1667, 1.0, 0.5407], ["C", 0.3333, 0.3333, 0.5407], ["C", 0.5, 0.6667, 0.5407], ["C", 0.5, 0.1667, 0.5407], ["C", 0.6667, 0.5, 0.5407], ["C", 0.8333, 0.8333, 0.5407], ["C", 0.6667, 1.0, 0.5407], ["C", 0.8333, 0.3333, 0.5407], ["C", 0.0, 0.6667, 0.5407], ["C", 0.0, 0.1667, 0.5407], ["Si", 0.1667, 0.5, 0.4985], ["Si", 0.3333, 0.8333, 0.4985], ["Si", 0.1667, 1.0, 0.4985], ["Si", 0.3333, 0.3333, 0.4985], ["Si", 0.5, 0.6667, 0.4985], ["Si", 0.5, 0.1667, 0.4985], ["Si", 0.6667, 0.5, 0.4985], ["Si", 0.8333, 0.8333, 0.4985], ["Si", 0.6667, 1.0, 0.4985], ["Si", 0.8333, 0.3333, 0.4985], ["Si", 0.0, 0.6667, 0.4985], ["Si", 0.0, 0.1667, 0.4985], ["C", 0.1667, 0.6667, 0.4844], ["C", 0.3333, 0.0, 0.4844], ["C", 0.1667, 0.1667, 0.4844], ["C", 0.3333, 0.5, 0.4844], ["C", 0.5, 0.8333, 0.4844], ["C", 0.5, 0.3333, 0.4844], ["C", 0.6667, 0.6667, 0.4844], ["C", 0.8333, 0.0, 0.4844], ["C", 0.6667, 0.1667, 0.4844], ["C", 0.8333, 0.5, 0.4844], ["C", 0.0, 0.8333, 0.4844], ["C", 0.0, 0.3333, 0.4844], ["Si", 0.1667, 0.6667, 0.4424], ["Si", 0.3333, 0.0, 0.4424], ["Si", 0.1667, 0.1667, 0.4424], ["Si", 0.3333, 0.5, 0.4424], ["Si", 0.5, 0.8333, 0.4424], ["Si", 0.5, 0.3333, 0.4424], ["Si", 0.6667, 0.6667, 0.4424], ["Si", 0.8333, 0.0, 0.4424], ["Si", 0.6667, 0.1667, 0.4424], ["Si", 0.8333, 0.5, 0.4424], ["Si", 0.0, 0.8333, 0.4424], ["Si", 0.0, 0.3333, 0.4424], ["C", 1.0, 0.5, 0.4285], ["C", 0.1667, 0.8333, 0.4285], ["C", 0.0, 0.0, 0.4285], ["C", 0.1667, 0.3333, 0.4285], ["C", 0.3333, 0.6667, 0.4285], ["C", 0.3333, 0.1667, 0.4285], ["C", 0.5, 0.5, 0.4285], ["C", 0.6667, 0.8333, 0.4285], ["C", 0.5, 1.0, 0.4285], ["C", 0.6667, 0.3333, 0.4285], ["C", 0.8333, 0.6667, 0.4285], ["C", 0.8333, 0.1667, 0.4285], ["Si", 1.0, 0.5, 0.3863], ["Si", 0.1667, 0.8333, 0.3863], ["Si", 0.0, 0.0, 0.3863], ["Si", 0.1667, 0.3333, 0.3863], ["Si", 0.3333, 0.6667, 0.3863], ["Si", 0.3333, 0.1667, 0.3863], ["Si", 0.5, 0.5, 0.3863], ["Si", 0.6667, 0.8333, 0.3863], ["Si", 0.5, 1.0, 0.3863], ["Si", 0.6667, 0.3333, 0.3863], ["Si", 0.8333, 0.6667, 0.3863], ["Si", 0.8333, 0.1667, 0.3863], ["C", 0.1667, 0.6667, 0.3722], ["C", 0.3333, 0.0, 0.3722], ["C", 0.1667, 0.1667, 0.3722], ["C", 0.3333, 0.5, 0.3722], ["C", 0.5, 0.8333, 0.3722], ["C", 0.5, 0.3333, 0.3722], ["C", 0.6667, 0.6667, 0.3722], ["C", 0.8333, 0.0, 0.3722], ["C", 0.6667, 0.1667, 0.3722], ["C", 0.8333, 0.5, 0.3722], ["C", 0.0, 0.8333, 0.3722], ["C", 0.0, 0.3333, 0.3722], ["H", 0.1667, 0.6667, 0.3484], ["H", 0.3333, 0.0, 0.3484], ["H", 0.1667, 0.1667, 0.3484], ["H", 0.3333, 0.5, 0.3484], ["H", 0.5, 0.8333, 0.3484], ["H", 0.5, 0.3333, 0.3484], ["H", 0.6667, 0.6667, 0.3484], ["H", 0.8333, 0.0, 0.3484], ["H", 0.6667, 0.1667, 0.3484], ["H", 0.8333, 0.5, 0.3484], ["H", 0.0, 0.8333, 0.3484], ["H", 0.0, 0.3333, 0.3484], ["Si", 0.9996, 0.5042, 0.9984], ["Si", 0.1734, 0.8362, 0.9991], ["Si", 0.9998, 0.9937, 0.9982], ["Si", 0.1652, 0.3364, 0.997], ["Si", 0.3317, 0.6626, 0.999], ["Si", 0.3339, 0.1693, 0.0013], ["Si", 0.4945, 0.4978, 0.0018], ["Si", 0.6669, 0.8337, 0.0083], ["Si", 0.5011, 0.0021, 0.0002], ["Si", 0.6638, 0.3383, 0.9994], ["Si", 0.8308, 0.6652, 0.9997], ["Si", 0.833, 0.1693, 0.9986], ["C", 0.1681, 0.6681, 0.0136], ["C", 0.3359, 0.0028, 0.0147], ["C", 0.1636, 0.1661, 0.0123], ["C", 0.3304, 0.4983, 0.0144], ["C", 0.4992, 0.8336, 0.0138], ["C", 0.4987, 0.3342, 0.0151], ["C", 0.6654, 0.6661, 0.0148], ["C", 0.8354, 0.0017, 0.0132], ["C", 0.6669, 0.1697, 0.0129], ["C", 0.8322, 0.5011, 0.0137], ["C", 0.0006, 0.8305, 0.0131], ["C", 0.9986, 0.3349, 0.0129], ["Si", 0.1662, 0.6662, 0.0555], ["Si", 0.3338, 0.0006, 0.0562], ["Si", 0.166, 0.1668, 0.0552], ["Si", 0.3313, 0.4986, 0.0559], ["Si", 0.4989, 0.833, 0.0568], ["Si", 0.4994, 0.3329, 0.0565], ["Si", 0.6665, 0.666, 0.0572], ["Si", 0.8347, 0.0012, 0.0565], ["Si", 0.6669, 0.1682, 0.0555], ["Si", 0.8339, 0.5001, 0.0557], ["Si", 0.0008, 0.8325, 0.0555], ["Si", 0.9999, 0.3342, 0.0551], ["C", 0.1667, 0.5, 0.07], ["C", 0.3333, 0.8333, 0.07], ["C", 0.1667, 1.0, 0.07], ["C", 0.3333, 0.3333, 0.07], ["C", 0.5, 0.6667, 0.07], ["C", 0.5, 0.1667, 0.07], ["C", 0.6667, 0.5, 0.07], ["C", 0.8333, 0.8333, 0.07], ["C", 0.6667, 1.0, 0.07], ["C", 0.8333, 0.3333, 0.07], ["C", 0.0, 0.6667, 0.07], ["C", 0.0, 0.1667, 0.07], ["Si", 0.1667, 0.5, 0.1122], ["Si", 0.3333, 0.8333, 0.1122], ["Si", 0.1667, 1.0, 0.1122], ["Si", 0.3333, 0.3333, 0.1122], ["Si", 0.5, 0.6667, 0.1122], ["Si", 0.5, 0.1667, 0.1122], ["Si", 0.6667, 0.5, 0.1122], ["Si", 0.8333, 0.8333, 0.1122], ["Si", 0.6667, 1.0, 0.1122], ["Si", 0.8333, 0.3333, 0.1122], ["Si", 0.0, 0.6667, 0.1122], ["Si", 0.0, 0.1667, 0.1122], ["C", 0.1667, 0.6667, 0.1263], ["C", 0.3333, 0.0, 0.1263], ["C", 0.1667, 0.1667, 0.1263], ["C", 0.3333, 0.5, 0.1263], ["C", 0.5, 0.8333, 0.1263], ["C", 0.5, 0.3333, 0.1263], ["C", 0.6667, 0.6667, 0.1263], ["C", 0.8333, 0.0, 0.1263], ["C", 0.6667, 0.1667, 0.1263], ["C", 0.8333, 0.5, 0.1263], ["C", 0.0, 0.8333, 0.1263], ["C", 0.0, 0.3333, 0.1263], ["Si", 0.1667, 0.6667, 0.1683], ["Si", 0.3333, 0.0, 0.1683], ["Si", 0.1667, 0.1667, 0.1683], ["Si", 0.3333, 0.5, 0.1683], ["Si", 0.5, 0.8333, 0.1683], ["Si", 0.5, 0.3333, 0.1683], ["Si", 0.6667, 0.6667, 0.1683], ["Si", 0.8333, 0.0, 0.1683], ["Si", 0.6667, 0.1667, 0.1683], ["Si", 0.8333, 0.5, 0.1683], ["Si", 0.0, 0.8333, 0.1683], ["Si", 0.0, 0.3333, 0.1683], ["C", 1.0, 0.5, 0.1822], ["C", 0.1667, 0.8333, 0.1822], ["C", 0.0, 0.0, 0.1822], ["C", 0.1667, 0.3333, 0.1822], ["C", 0.3333, 0.6667, 0.1822], ["C", 0.3333, 0.1667, 0.1822], ["C", 0.5, 0.5, 0.1822], ["C", 0.6667, 0.8333, 0.1822], ["C", 0.5, 1.0, 0.1822], ["C", 0.6667, 0.3333, 0.1822], ["C", 0.8333, 0.6667, 0.1822], ["C", 0.8333, 0.1667, 0.1822], ["Si", 1.0, 0.5, 0.2244], ["Si", 0.1667, 0.8333, 0.2244], ["Si", 0.0, 0.0, 0.2244], ["Si", 0.1667, 0.3333, 0.2244], ["Si", 0.3333, 0.6667, 0.2244], ["Si", 0.3333, 0.1667, 0.2244], ["Si", 0.5, 0.5, 0.2244], ["Si", 0.6667, 0.8333, 0.2244], ["Si", 0.5, 1.0, 0.2244], ["Si", 0.6667, 0.3333, 0.2244], ["Si", 0.8333, 0.6667, 0.2244], ["Si", 0.8333, 0.1667, 0.2244], ["C", 0.1667, 0.6667, 0.2385], ["C", 0.3333, 0.0, 0.2385], ["C", 0.1667, 0.1667, 0.2385], ["C", 0.3333, 0.5, 0.2385], ["C", 0.5, 0.8333, 0.2385], ["C", 0.5, 0.3333, 0.2385], ["C", 0.6667, 0.6667, 0.2385], ["C", 0.8333, 0.0, 0.2385], ["C", 0.6667, 0.1667, 0.2385], ["C", 0.8333, 0.5, 0.2385], ["C", 0.0, 0.8333, 0.2385], ["C", 0.0, 0.3333, 0.2385], ["H", 0.1667, 0.6667, 0.2623], ["H", 0.3333, 0.0, 0.2623], ["H", 0.1667, 0.1667, 0.2623], ["H", 0.3333, 0.5, 0.2623], ["H", 0.5, 0.8333, 0.2623], ["H", 0.5, 0.3333, 0.2623], ["H", 0.6667, 0.6667, 0.2623], ["H", 0.8333, 0.0, 0.2623], ["H", 0.6667, 0.1667, 0.2623], ["H", 0.8333, 0.5, 0.2623], ["H", 0.0, 0.8333, 0.2623], ["H", 0.0, 0.3333, 0.2623], ["Ta", 0.8075, 0.5048, 0.6779], ["O", 0.7364, 0.2483, 0.8459], ["O", 0.7888, 0.5263, 0.9093], ["O", 0.5097, 0.1577, 0.6966], ["O", 0.5024, 0.4996, 0.9661], ["La", 0.8246, 0.6708, 0.7454], ["O", 0.7861, 0.0946, 0.7748], ["N", 0.3492, 0.2465, 0.7362], ["La", 0.7824, 0.582, 0.8505], ["Ta", 0.9871, 0.8242, 0.6753], ["N", 0.8453, 0.666, 0.6486], ["Ta", 0.1006, 0.8953, 0.7938], ["La", 0.9566, 0.1216, 0.6838], ["N", 0.1938, 0.1267, 0.788], ["O", 0.6585, 0.8346, 0.6485], ["O", 0.4972, 0.9943, 0.9636], ["O", 0.6499, 0.7315, 0.749], ["O", 0.7029, 0.0485, 0.7], ["Ta", 0.6083, 0.064, 0.8752], ["O", 0.4164, 0.4623, 0.7862], ["La", 0.3921, 0.3596, 0.6847], ["Ta", 0.4384, 0.5253, 0.827], ["O", 0.8089, 0.6582, 0.9635], ["O", 0.4874, 0.3699, 0.9097], ["Ta", 0.1596, 0.518, 0.9388], ["La", 0.6854, 0.2051, 0.7443], ["O", 0.0428, 0.5478, 0.8421], ["Ta", 0.3455, 0.0272, 0.9408], ["O", 0.6774, 0.3333, 0.6466], ["O", 0.218, 0.9979, 0.9093], ["O", 0.5191, 0.8639, 0.8724], ["O", 0.8238, 0.4403, 0.7636], ["Ta", 0.6239, 0.5186, 0.9331], ["O", 0.2405, 0.6738, 0.9061], ["O", 0.4495, 0.0535, 0.8452], ["La", 0.6368, 0.8371, 0.791], ["O", 0.1475, 0.9523, 0.8381], ["Ta", 0.5699, 0.2207, 0.8223], ["La", 0.0378, 0.5307, 0.7885], ["La", 0.1703, 0.5954, 0.6897], ["O", 0.3456, 0.1724, 0.9643], ["N", 0.9052, 0.0098, 0.8202], ["La", 0.3335, 0.2154, 0.8742], ["N", 0.1732, 0.8415, 0.6503], ["O", 0.6622, 0.501, 0.7019], ["O", 0.1576, 0.3192, 0.6507], ["Ta", 0.3222, 0.9872, 0.677], ["N", 0.0037, 0.5187, 0.9597], ["O", 0.6293, 0.6834, 0.9189], ["O", 0.791, 0.1193, 0.893], ["O", 0.9033, 0.7964, 0.8782], ["Ta", 0.9772, 0.1315, 0.7811], ["O", 0.8128, 0.3352, 0.6953], ["N", 0.1658, 0.0204, 0.6952], ["N", 0.0345, 0.1668, 0.7368], ["La", 0.9961, 0.7599, 0.9278], ["O", 0.2972, 0.4139, 0.8571], ["N", 0.1666, 0.898, 0.752], ["N", 0.3345, 0.6581, 0.9616], ["O", 0.9301, 0.7104, 0.801], ["N", 0.16, 0.35, 0.9591], ["La", 0.4944, 0.8018, 0.9259], ["Ta", 0.6556, 0.1533, 0.6719], ["N", 0.5169, 0.1926, 0.7817], ["O", 0.9906, 0.5016, 0.6488], ["O", 0.3435, 0.1647, 0.6478], ["La", 0.7883, 0.3098, 0.9276], ["O", 0.8285, 0.16, 0.9623], ["O", 0.986, 0.9744, 0.9621], ["O", 0.6575, 0.3534, 0.9631], ["La", 0.0069, 0.1476, 0.9287], ["La", 0.268, 0.7556, 0.8508], ["O", 0.8178, 0.1651, 0.646], ["O", 0.2185, 0.7987, 0.7979], ["O", 0.1905, 0.6222, 0.7453], ["N", 0.3283, 0.8499, 0.7054], ["O", 0.3807, 0.666, 0.8191], ["Ta", 0.3012, 0.8244, 0.7485], ["O", 0.0512, 0.3159, 0.7997], ["N", 0.1988, 0.8615, 0.9613], ["N", 0.6353, 0.6587, 0.8324], ["Ta", 0.987, 0.9655, 0.8535], ["O", 0.8618, 0.8625, 0.6997], ["N", 0.0749, 0.133, 0.8767], ["Ta", 0.3847, 0.2727, 0.7773], ["O", 0.3665, 0.5704, 0.6935], ["O", 0.5117, 0.502, 0.6466], ["La", 0.0195, 0.3122, 0.8548], ["N", 0.9643, 0.6608, 0.7], ["O", 0.9886, 0.9802, 0.6462], ["La", 0.5917, 0.7762, 0.6984], ["O", 0.9603, 0.9291, 0.7663], ["N", 0.4947, 0.0086, 0.6485], ["O", 0.0309, 0.3755, 0.9077], ["N", 0.5125, 0.3523, 0.8333], ["Ta", 0.1544, 0.0741, 0.7371], ["N", 0.5177, 0.087, 0.9084], ["O", 0.4941, 0.9091, 0.7611]]}, "definitions": "The barrier for holes is the channel's valence edge less the insulator's, and that for electrons is the insulator's conduction edge less the channel's. By our own rule, the glass's valence edge passes over one filled level for every 20 anions, which in oxides usually puts it 0.2 to 0.7 eV under the highest, and with nitrogen can put it further. Its conduction edge passes over up to as many empty levels that are spread over fewer than ten atoms.", "run_times": ["r²SCAN and HSE06 on the channel's crystal (8 atoms): 8 s on 16 vCPUs (Intel Xeon).", "melt, quench and vibrations of the glass with PET-MAD, 6 runs (93 atoms): 2,244 to 2,349 s each on 4 vCPUs (AMD EPYC).", "r²SCAN relaxation of the glass in the DFT code, 6 runs (93 atoms): 164 to 508 s each on 16 vCPUs (AMD EPYC, Intel Xeon).", "levels of the glass in the DFT code, once with HSE06 and twice with dielectric-dependent PBE0, 6 runs (93 atoms): 208 to 1,402 s each on 16 vCPUs (AMD EPYC, Intel Xeon).", "melt and quench of the insulator on the channel with PET-MAD, 10 runs (266 atoms): 954 to 1,816 s each on 16 vCPUs (AMD EPYC).", "r²SCAN relaxation of the stack in the DFT code, 10 runs (362 atoms): 222 to 765 s each on 16 vCPUs (Intel Xeon)."]}